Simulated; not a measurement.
{"formula": "MnFe3", "space_group": "P-6m2", "property": "orbital make-up of the electronic states", "method": {"name": "r²SCAN, with Löwdin's projections of the states", "program": "our DFT code", "known_error": "In our tests on 61 crystals, our DFT code and VASP agreed within 0.05 eV on a centre and 1 point on a share nine times in ten, but another choice of orbitals often changes a share by 10 to 60% of itself, and typically moves a centre by 0.1 eV, or by 0.3 for an early metal's d and 0.7 for a metal's p."}, "notes": ["Our DFT code projects the states on free atoms' orbitals, made orthogonal by Löwdin's method, and our own script averages over energy, so counts and shares are approximate.", "A shell's centre is the mean energy of the middle 80% of its filled states, over all its element's atoms, and its marks are the means around their 10% and 90% points. Its count includes its share of the bonds, so a formally empty shell has one too.", "Energies are from the Fermi level, and states are counted down to −12 eV. A shell may have gaps between its marks, so its centre is a mean and needn't be a level. Weight in a distant band can pull a mark far out, and the centre too.", "Densities of states are of both spins, and are converged to about 5%, except beside narrow peaks and in dips. Those at the Fermi level are averaged over about 0.1 eV, so beside a steep edge they take in its tail.", "The rest of the states lies in shells that aren't named, such as most elements' outer s, or in no orbital, as between the atoms. Most metals' empty p shells aren't projected on, so their neighbours' counts and shares take in part of that weight.", "The remaining notes are on the crystal's structure and ground state.", "r²SCAN puts the magnetic metals Cr, Fe and Co too low in energy beside many of their compounds, so one that has been made can seem unstable, most of all where that element is among its competing phases.", "r²SCAN can give a metal moments that are too large, or that the real one lacks, and can choose the wrong order."], "caution": "The crystal's structure or ground state is in some doubt; see the notes after the results.", "values": {"filled_shells": {"Mn 3d": {"electrons_per_atom": 5.7, "centre_eV": -2.44, "lower_mark_eV": -4.6, "upper_mark_eV": -1.0}, "Fe 3d": {"electrons_per_atom": 6.7, "centre_eV": -2.78, "lower_mark_eV": -4.7, "upper_mark_eV": -0.9}}, "states_at_the_fermi_level_per_eV_per_atom": 0.81, "mean_states_per_eV_per_atom_in_ranges_from_the_fermi_level": {"−1.5 to 0 eV": 1.03, "−0.3 to 0 eV": 0.83, "0 to 0.3 eV": 0.84, "0 to 1.5 eV": 0.93}, "shares_at_the_fermi_level_percent": {"Fe 3d": 68, "Mn 3d": 12, "the rest": 20}, "states_at_the_fermi_level_per_eV_per_atom_of_its_element": {"Mn 3d": 0.39, "Fe 3d": 0.74}}, "structure": {"cell": {"a": 2.607, "c": 8.757}, "sites": [["Mn", "1a", 0, 0, 0], ["Fe", "1b", 0, 0, 0.5], ["Fe", "2h", "1/3", "2/3", 0.25]], "relaxed_in": "r²SCAN", "starting_structure": "a calculated one from the Alexandria database"}, "ground_state": {"method": "r²SCAN", "program": "our DFT code", "energy_above_hull_meV_per_atom": 193, "magnetic_order": "ferromagnetic"}, "notes_on_the_results": {"notes": ["Within 1.5 eV of the Fermi level the density of states, per eV and atom and averaged over about 0.1 eV, is highest (2.28) at −1.45 eV. Within 1.5 eV of the Fermi level it is lowest (0.59) at −0.55 eV.", "The remaining notes are on the crystal's structure and ground state.", "Another structure of this formula, one from the Materials Project in space group P4/mmm, lies 113 meV per atom below the crystal."]}, "run_times": {"this_property": ["Our DFT code, r²SCAN single point with density of states (4 atoms, 1,024 k-points, 6,728-point k-mesh for the density of states, spin-polarised): 96 s on 4 vCPUs (Intel Xeon)."]}}